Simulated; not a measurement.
{"material": "TiRe on 3C-SiC(110)", "family": "contacts to silicon carbide", "design": {"semiconductor": "3C-SiC", "face": "(110)", "contact": "TiRe"}, "name": "TiRe on 3C-SiC(110)", "semiconductor": "3C-SiC", "semiconductor_face": "(110)", "contact": "TiRe", "contact_structure": "relaxed from COD 1523516", "contact_space_group": "Pm-3m", "spin": "none, so any magnetic order is left out", "terminating_element": null, "segregated_element": null, "method": "Periodic cells of alternating semiconductor and contact, each with two interfaces and its own orientation of the contact, which takes the strain. The learned potential PET-MAD chose each cell's endings and arrangement. Our DFT code then relaxed all but the semiconductor's middle in r²SCAN (PAW, 480 eV). A barrier joins r²SCAN's Fermi level to the bulk's HSE06 band edges through the electrostatic potential in that middle, with spin–orbit coupling in the valence edge. It and the interface energy are means of the cell's two interfaces. The interface energy is against the bulk semiconductor and the strained contact, whose strain energy is the learned potential's, at the chemical potentials given, which are in the middle of any range that is left free, and against the pure element for any added atoms. That with no reservoir has each cell at the potentials that favour it least, of those that the two crystals allow. A relaxation has settled once its forces are under 0.12 eV/Å and the next step promises under 0.03 eV, or once they are under 0.35 eV/Å and two steps have gained under 0.03 eV.", "check_against_measurements": {"summary": "This method failed its comparison with measurements on such contacts. Against 8 published barriers of cleanly laid or reacted contacts on bare 6H-SiC, it was 0.39 eV off (root mean square), and 0.18 eV too high on average. Seven more, on oxygen-covered 3C-SiC, were 0.71 eV too low. Over all 15, the difference between two contacts was 0.51 eV off, which is worse than the 0.41 eV of predicting none, and had the right sign in only 12 of 23 pairs that differ by 0.2 eV or more. Most compounds, and interface energies, are unchecked. The calculated gaps are 0.11 to 0.14 eV under the measured ones in Hara's thesis (Kyoto University). So these values are this method's, and aren't known to be a real contact's.", "properties": {}}, "notes": ["with one cell, the barrier is that of the arrangement found, and another search could give a different one", "every interface is clean and at 0 K; the search lets the outer 3 to 4 Å of each crystal mix, which for a reactive metal can take up most or all of the contact, as that may be only 11 Å thick", "the search is short and can miss the lowest arrangement, and the barriers have no image lowering or band bending", "the k-mesh is shifted to leave out the zone's centre, so states at a band's very edge aren't sampled; a negative barrier means that the Fermi level lies in the band, and its size is rough", "VASP supplied the band edges' small steps from the k-mesh to the true extrema, and the spin–orbit shift"], "electron_barrier_eV": 0.34, "hole_barrier_eV": 1.89, "hse06_band_gap_eV": 2.22, "interface_energy_J_per_m2": 1.27, "interface_energy_with_no_reservoir_J_per_m2": 1.27, "values_are": "means over the cells", "cells_without_a_result": 0, "barrier_standard_error_eV": 0.27, "barrier_standard_error_is": "from the 0.27 eV by which such a contact's cells usually scatter", "chemical_potentials_against_the_elements_eV": {"Si": -0.36, "C": -0.36, "Ti": -0.44, "Re": -0.44}, "cells": [{"contact_face": "(110)", "contact_strains_percent": [-0.8, -0.8], "area_angstrom2": 26.8, "formula": "C28Re12Si28Ti12", "electron_barrier_eV": 0.34, "hole_barrier_eV": 1.89, "interface_energy_J_per_m2": 1.27, "k_mesh": [6, 6, 1], "largest_force_eV_per_angstrom": 0.082, "relaxation_settled": true, "thickest_mixed_layer_angstrom": 0.0, "contact_atoms": 24, "contact_atoms_over_3.6_angstrom_from_the_semiconductors": 16, "structure_from_the_learned_potential": {"lattice_angstrom": [[3.079, 4.354, 0.0], [-3.079, 4.354, 0.0], [-1.544, -0.006, 34.764]], "species": ["Ti", "Ti", "Re", "Re", "Re", "Re", "Ti", "Ti", "C", "C", "Si", "Si", "Si", "Si", "C", "C", "C", "C", "Si", "Si", "Si", "C", "Si", "C", "Si", "C", "Si", "C", "Si", "C", "Si", "C", "Si", "C", "Si", "C", "Si", "C", "Si", "C", "Si", "C", "Si", "C", "Si", "C", "Si", "C", "Si", "C", "Si", "C", "Si", "Si", "C", "C", "C", "C", "Si", "Si", "Si", "Si", "C", "C", "Ti", "Ti", "Re", "Re", "Re", "Re", "Ti", "Ti", "Ti", "Re", "Ti", "Re", "Ti", "Re", "Ti", "Re"], "cartesian_positions_angstrom": [[0.003, 8.639, -14.087], [0.003, 4.285, -14.087], [1.542, 6.456, -14.005], [-1.536, 6.456, -14.005], [-1.539, 4.281, -11.918], [1.54, 4.281, -11.918], [0.004, 6.506, -11.726], [0.004, 2.152, -11.726], [-1.538, 5.494, -10.03], [1.541, 5.494, -10.03], [0.002, 4.341, -9.954], [-3.077, 4.341, -9.954], [1.539, 2.172, -8.495], [-1.539, 2.172, -8.494], [0.0, 3.246, -8.448], [0.0, 7.599, -8.448], [-1.539, 5.441, -6.944], [1.54, 5.44, -6.944], [0.001, 0.001, -6.917], [-0.0, 4.355, -6.917], [-1.539, 6.529, -5.39], [-0.0, 7.618, -5.389], [-1.539, 2.176, -5.39], [0.001, 3.264, -5.389], [-3.079, 4.354, -3.848], [-1.539, 5.442, -3.848], [0.0, 4.354, -3.848], [1.539, 5.442, -3.848], [-1.539, 6.531, -2.309], [0.0, 7.619, -2.309], [-1.539, 2.177, -2.309], [0.0, 3.265, -2.309], [-3.079, 4.354, -0.77], [-1.539, 5.442, -0.77], [0.0, 4.354, -0.77], [1.539, 5.442, -0.77], [-1.539, 6.531, 0.77], [0.0, 7.619, 0.77], [-1.539, 2.177, 0.77], [0.0, 3.265, 0.77], [-3.079, 4.354, 2.309], [-1.539, 5.442, 2.309], [0.0, 4.354, 2.309], [1.539, 5.442, 2.309], [-1.539, 6.531, 3.848], [0.0, 7.619, 3.848], [-1.539, 2.177, 3.848], [0.0, 3.265, 3.848], [-3.078, 4.351, 5.39], [-1.539, 5.44, 5.388], [0.001, 4.352, 5.39], [1.54, 5.441, 5.388], [1.54, 2.175, 6.918], [-1.539, 2.174, 6.919], [-0.0, 3.261, 6.943], [0.0, 7.615, 6.943], [-1.539, 5.418, 8.447], [1.539, 5.418, 8.448], [0.0, 4.344, 8.497], [0.0, -0.01, 8.497], [-1.539, 6.514, 9.952], [-1.539, 2.16, 9.952], [0.0, 3.31, 10.029], [0.0, 7.664, 10.03], [-1.538, 4.326, 11.727], [1.541, 4.326, 11.727], [-0.001, 2.1, 11.918], [-0.001, 6.454, 11.918], [0.0, 8.63, 14.006], [0.0, 4.276, 14.006], [-1.539, 6.458, 14.09], [1.54, 6.458, 14.09], [-1.541, 4.278, 16.261], [-0.002, 6.454, 16.285], [1.538, 4.278, 16.261], [-0.002, 2.101, 16.285], [1.538, 6.454, 18.505], [-0.002, 4.276, 18.482], [-1.541, 6.454, 18.505], [-0.002, 8.63, 18.482]]}, "structure_relaxed_in_r2scan": {"lattice_angstrom": [[3.079, 4.354, 0.0], [-3.079, 4.354, 0.0], [-1.542, 0.021, 34.733]], "species": ["Ti", "Ti", "Re", "Re", "Re", "Re", "Ti", "Ti", "C", "C", "Si", "Si", "Si", "Si", "C", "C", "C", "C", "Si", "Si", "Si", "C", "Si", "C", "Si", "C", "Si", "C", "Si", "C", "Si", "C", "Si", "C", "Si", "C", "Si", "C", "Si", "C", "Si", "C", "Si", "C", "Si", "C", "Si", "C", "Si", "C", "Si", "C", "Si", "Si", "C", "C", "C", "C", "Si", "Si", "Si", "Si", "C", "C", "Ti", "Ti", "Re", "Re", "Re", "Re", "Ti", "Ti", "Ti", "Re", "Ti", "Re", "Ti", "Re", "Ti", "Re"], "cartesian_positions_angstrom": [[0.001, 8.604, -14.085], [0.001, 4.251, -14.085], [1.54, 6.442, -13.995], [-1.538, 6.442, -13.995], [-1.538, 4.252, -11.907], [1.54, 4.252, -11.907], [0.001, 6.479, -11.744], [0.001, 2.125, -11.744], [-1.539, 5.5, -10.057], [1.54, 5.5, -10.057], [0.001, 4.338, -9.962], [-3.078, 4.338, -9.962], [1.54, 2.178, -8.498], [-1.538, 2.178, -8.498], [0.001, 3.254, -8.441], [0.001, 7.608, -8.441], [-1.538, 5.445, -6.942], [1.54, 5.446, -6.942], [0.001, 0.006, -6.917], [0.001, 4.36, -6.917], [-1.539, 6.532, -5.393], [0.001, 7.62, -5.384], [-1.539, 2.178, -5.393], [0.0, 3.267, -5.385], [-3.079, 4.354, -3.848], [-1.539, 5.442, -3.848], [0.0, 4.354, -3.848], [1.539, 5.442, -3.848], [-1.539, 6.531, -2.309], [0.0, 7.619, -2.309], [-1.539, 2.177, -2.309], [0.0, 3.265, -2.309], [-3.079, 4.354, -0.77], [-1.539, 5.442, -0.77], [0.0, 4.354, -0.77], [1.539, 5.442, -0.77], [-1.539, 6.531, 0.77], [0.0, 7.619, 0.77], [-1.539, 2.177, 0.77], [0.0, 3.265, 0.77], [-3.079, 4.354, 2.309], [-1.539, 5.442, 2.309], [0.0, 4.354, 2.309], [1.539, 5.442, 2.309], [-1.539, 6.531, 3.848], [0.0, 7.619, 3.848], [-1.539, 2.177, 3.848], [0.0, 3.265, 3.848], [-3.078, 4.355, 5.394], [-1.539, 5.444, 5.384], [0.0, 4.355, 5.394], [1.54, 5.444, 5.385], [1.539, 2.182, 6.918], [-1.539, 2.183, 6.917], [0.0, 3.269, 6.943], [-0.0, 7.622, 6.943], [-1.539, 5.432, 8.442], [1.539, 5.432, 8.441], [-0.0, 4.356, 8.499], [-0.0, 0.002, 8.498], [-1.539, 6.516, 9.962], [-1.539, 2.162, 9.962], [0.0, 3.324, 10.057], [0.0, 7.677, 10.057], [-1.539, 4.307, 11.746], [1.539, 4.307, 11.746], [0.0, 2.081, 11.91], [0.0, 6.435, 11.91], [-0.0, 8.626, 13.999], [-0.0, 4.272, 13.999], [-1.54, 6.436, 14.088], [1.539, 6.436, 14.088], [-1.54, 4.253, 16.263], [-0.001, 6.428, 16.26], [1.538, 4.253, 16.263], [-0.001, 2.075, 16.26], [1.538, 6.434, 18.474], [-0.001, 4.256, 18.478], [-1.541, 6.434, 18.474], [-0.001, 8.61, 18.478]]}}], "run_times": ["structure search with the learned potential PET-MAD, 3 runs (80 to 169 atoms): 379 to 1,280 s each on 16 vCPUs (AMD EPYC).", "r²SCAN relaxation in our DFT code (80 atoms): 193 s on 16 vCPUs (Intel Xeon).", "r²SCAN single point in our DFT code (80 atoms): 386 s on 16 vCPUs (Intel Xeon)."]}